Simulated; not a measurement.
{"what": "The least recoil energy that knocks Cl off a surface, as in sputtering and in the ion step of plasma atomic layer etching", "surface": "bare Ru(0001), then modified (added Cl: 1 in the cell, or 1.3 per nm²)", "kick": "It's given to the Cl atom, along the outward normal.", "series": "Other records change the material, its ending, the modifier, its coverage, the kicked atoms or the angle.", "method": "Born–Oppenheimer molecular dynamics in plane-wave PAW DFT, with r²SCAN in VASP, a cutoff of 400 eV and no dipole correction. It has a shifted 2×2 mesh, Gaussian smearing of 0.2 eV, whose free energy it follows, and the PAW files Cl and Ru.", "search": "The kicked atoms are given one common velocity, and the rest start still, at 0 K. Velocity Verlet moves them on VASP's forces, with no thermostat and a time step that keeps each move under about 0.1 Å. As bonds stretch, the electrons are solved again from spin-polarised starts, and a lower state is taken. A trial near the threshold then goes back to about where that state became the lower. The energy that it still gains is added to the outward motion of the kicked atoms and their ligands. A trial ends once the leading atom has turned back, or has come clear, with whatever it carries, by 2.5 Å more than the covalent radii's sum and at least 4 Å, or by 0.8 Å less once it's over the whole slab and pulled by under 0.2 eV/Å. One that does neither in 1.6 ps or 700 steps, or that nears the slab's next image, counts as not leaving. One that is clear counts as leaving if it has energy to spare. That is its kinetic energy along the normal, less the binding that remains and the numerical drift of the total energy, of which a hot molecule, or one with atoms that weren't kicked, is charged only its rise's share. The binding comes from the slab and the fragment calculated apart, each neutral and as it stands. Kicks are tried until one that takes it off and one that doesn't lie within 6%. That assumes that a stronger kick never does less, which can fail where the atom runs into others or can take them with it. Where that seemed likely, a weaker kick was tried too.", "limits": "This is one site and one direction, and counts only the first flight. What leaves is taken to be neutral, and the electrons stay in their lowest state that was found. Their total spin is free to change, which a real flight may be too quick for, and would then cost more. There are no vibrations, which would spread the threshold, and no spin–orbit coupling, which would lower it for a heavy open-shell atom. It isn't the ion energy at which sputtering begins, since an ion passes on only part of its energy, and that has to be turned outwards.", "check_against_measurements": "Three thresholds in r²SCAN were checked against electron-beam damage. A threshold's largest part is the energy to free an atom, which was checked by 24 elements' cohesive energies, without zero-point or spin–orbit terms. In r²SCAN those are a mean of 0.36 eV (6%) off, and the differences between elements 0.51 eV (25%), of which 94% have the right sign. The three thresholds meet the marks that were set beforehand, but those differences miss theirs, of 20%, so a comparison between elemental solids is rough. Its bonds to other elements weren't checked.", "slab": "Ru₆₀Cl, over 76 Å². The slab was cut from the bulk crystal, with 5 atomic layers. The lowest 2 are held at the bulk's places. The modified layer is the lowest, in r²SCAN+rVV10 in our DFT code, of those that learned potentials proposed after 7,859 trial structures. A plasma leaves a layer that is less ordered, and often thicker. Its lattice is r²SCAN+rVV10's, from our DFT code. Its free atoms were relaxed in r²SCAN in VASP, to a largest force of 0.04 eV/Å.", "threshold_in_r²SCAN": {"eV": 3.94, "between_eV": [3.837, 4.048], "found": "where the spare energy vanishes, by interpolation", "the_Cl_leaves_just_above_it_as": "Cl", "ratio_to_the_frozen_removal_energy": 1.01}, "the_kicked_atoms": {"about": "In r²SCAN, before the kick. Bonds are judged by distance, up to 1.25 times the covalent radii's sum, but none is counted between a compound's cations, and only one for an H on a non-metal. Bader's charges scatter by about 0.1 e between like atoms.", "kicked_mass_Da": 35.5, "depth_of_the_Cl_under_the_highest_atom_Å": 0.0, "bonds_to_the_rest_Å": {"Cl–Ru": [2.49, 2.49, 2.5]}, "Bader_charges_e": {"the_kicked_Cl": -0.47, "mean_of_the_atoms_that_hold_it": {"Ru": 0.07}}}, "frozen_removal_energy": {"about": "The energy to take the kicked atoms far away with every atom frozen, theirs and the slab's, as single points on the r²SCAN structure. The slab and the free atoms are each neutral, and each the lowest that a few starting spins led to. The other methods start from r²SCAN's electronic states, and only rVV10 has long-range dispersion. Nothing relaxes, so it's more than a desorption energy.", "eV": {"r²SCAN": 3.9, "r²SCAN+rVV10": 4.09, "PBEsol": 4.28, "RPBE": 3.39}, "the_methods": "agree that it costs energy", "spread_eV": 0.89, "spread_%_of_r²SCAN's": 22.7, "moments_in_r²SCAN_μB": {"free Cl": 1, "the slab that is left": 0.0}}, "trials_in_r²SCAN": [{"kick_eV": 3.837, "outcome": "Cl comes clear, but would fall back", "after_fs": 119, "steps_calculated": 36, "highest_rise_Å": 2.89, "kinetic_energy_along_the_normal_eV": 0.28, "binding_that_remains_eV": 0.45, "spare_eV": -0.1, "gained_by_changes_of_spin_state_eV": 0.01, "drift_of_the_total_energy_%_of_the_kick": -1.6}, {"kick_eV": 4.048, "outcome": "Cl leaves", "after_fs": 106, "steps_calculated": 34, "highest_rise_Å": 2.91, "kinetic_energy_along_the_normal_eV": 0.49, "binding_that_remains_eV": 0.44, "spare_eV": 0.11, "gained_by_changes_of_spin_state_eV": 0.01, "drift_of_the_total_energy_%_of_the_kick": -1.6}, {"kick_eV": 5.756, "outcome": "Cl leaves", "after_fs": 66, "steps_calculated": 32, "highest_rise_Å": 2.84, "kinetic_energy_along_the_normal_eV": 2.22, "binding_that_remains_eV": 0.46, "spare_eV": 1.83, "gained_by_changes_of_spin_state_eV": 0.01, "drift_of_the_total_energy_%_of_the_kick": -1.1}], "the_slowest_flight_that_left": {"about": "In r²SCAN, after the kick of 4.048 eV. The rise, the kinetic energy and the pull are along the normal, for the centre of mass of the kicked atoms with any ligands that hung on them, less any that have broken away. Their moment is that within the PAW spheres, which hold only part of it.", "columns": ["fs", "rise_Å", "kinetic_energy_eV", "the_cell's_potential_energy_eV", "pull_back_eV_per_Å", "moment_μB"], "rows": [[12.99, 0.59, 3.26, 0.77, 2.03, 0.0], [24.35, 1.03, 2.38, 1.63, 1.91, 0.0], [40.87, 1.56, 1.49, 2.49, 1.41, 0.0], [62.0, 2.09, 0.89, 3.07, 0.89, 0.0], [83.69, 2.52, 0.62, 3.33, 0.43, 0.34]], "hardest_pull_eV_per_Å": 2.05, "at_a_rise_of_Å": 0.67, "as_Cl_comes_clear": {"angle_from_the_normal_deg": 0, "kinetic_energy_of_its_sideways_motion_eV": 0.0, "kinetic_energy_of_the_slab_eV": 0.03, "largest_move_of_an_atom_of_the_slab_Å": 0.07}}, "least_energy_of_a_particle_that_could_give_the_kick": {"about": "By the kinematics of one elastic head-on collision, from the r²SCAN threshold. They hold only for one direct hit from behind the atom, as by an electron that has crossed a thin foil, and aren't thresholds for a plasma's ions.", "an_ion_eV": {"He": 10.8, "Ne": 4.26, "Ar": 3.95, "Kr": 4.71, "Xe": 5.88}, "an_electron_keV": 60.1}, "tests_of_the_method": {"The frozen removal energy in r²SCAN on a shifted 4×4 mesh": {"eV": 3.88, "difference_eV": -0.02, "difference_%": -0.5}}, "structure": {"about": "In Å, with atoms counted from 0.", "cell": [[9.343, 0.0, 0.0], [-4.671, 8.091, 0.0], [0.0, 0.0, 24.4]], "symbols": ["Ru", "Ru", "Ru", "Ru", "Ru", "Ru", "Ru", "Ru", "Ru", "Ru", "Ru", "Ru", "Ru", "Ru", "Ru", "Ru", "Ru", "Ru", "Ru", "Ru", "Ru", "Ru", "Ru", "Ru", "Ru", "Ru", "Ru", "Ru", "Ru", "Ru", "Ru", "Ru", "Ru", "Ru", "Ru", "Ru", "Ru", "Ru", "Ru", "Ru", "Ru", "Ru", "Ru", "Ru", "Ru", "Ru", "Ru", "Ru", "Ru", "Ru", "Ru", "Ru", "Ru", "Ru", "Ru", "Ru", "Ru", "Ru", "Ru", "Ru", "Cl"], "positions": [[-1.557, 5.394, 2.0], [3.114, 0.0, 2.0], [0.779, 1.348, 2.0], [0.779, 4.045, 2.0], [0.779, 6.742, 2.0], [3.114, 2.697, 2.0], [3.114, 5.394, 2.0], [7.786, 0.0, 2.0], [5.45, 1.348, 2.0], [5.45, 4.045, 2.0], [-3.893, 6.742, 2.0], [-1.557, 2.697, 2.0], [-0.779, 4.045, 4.126], [-0.779, 6.742, 4.126], [1.557, 0.0, 4.126], [1.557, 2.697, 4.126], [1.557, 5.394, 4.126], [3.893, 1.348, 4.126], [3.893, 4.045, 4.126], [3.893, 6.742, 4.126], [6.228, 0.0, 4.126], [6.228, 2.697, 4.126], [-3.114, 5.394, 4.126], [-0.779, 1.348, 4.126], [-1.561, 5.39, 6.27], [3.112, -0.008, 6.262], [0.777, 1.345, 6.254], [0.777, 4.04, 6.27], [0.777, 6.74, 6.271], [3.108, 2.693, 6.252], [3.108, 5.388, 6.262], [7.78, -0.006, 6.253], [5.447, 1.341, 6.253], [5.448, 4.042, 6.255], [-3.894, 6.735, 6.252], [-1.56, 2.692, 6.26], [-0.782, 4.04, 8.401], [-0.782, 6.754, 8.408], [1.555, 0.003, 8.407], [1.563, 2.691, 8.412], [1.569, 5.396, 8.408], [3.894, 1.359, 8.408], [3.896, 4.045, 8.406], [3.901, 6.749, 8.408], [6.234, 0.01, 8.415], [6.229, 2.696, 8.407], [-3.123, 5.396, 8.413], [-0.78, 1.349, 8.407], [-1.559, 5.397, 10.473], [3.092, 0.031, 10.454], [0.764, 1.311, 10.464], [0.782, 4.046, 10.473], [0.777, 6.739, 10.473], [3.135, 2.693, 10.464], [3.152, 5.39, 10.454], [7.809, 0.013, 10.467], [5.449, 1.375, 10.467], [5.425, 4.014, 10.464], [-3.907, 6.759, 10.464], [-1.584, 2.651, 10.455], [-0.004, 5.386, 12.42]], "held_atoms": [0, 1, 2, 3, 4, 5, 6, 7, 8, 9, 10, 11, 12, 13, 14, 15, 16, 17, 18, 19, 20, 21, 22, 23], "kicked_atoms": [60], "direction_of_the_kick": [0, 0, 1], "moves_of_over_0.2_Å_by_the_end_of_the_trial_at_4.048_eV": {"Cl 60": [0.0, 0.0, 2.91]}}, "run_times": ["r²SCAN relaxation in VASP (61 atoms): 2,114 s on 32 vCPUs (AMD EPYC).", "single point in VASP (r²SCAN), 7 runs (60 to 61 atoms): 236 to 1,028 s each on 32 vCPUs (AMD EPYC, Intel Xeon).", "single points of a free atom or molecule in VASP, in several spin states (r²SCAN) (1 atoms): 31 s on 16 vCPUs (AMD EPYC).", "a leg of a r²SCAN trajectory in VASP, 4 runs (61 atoms): 2,928 to 4,742 s each on 32 vCPUs (AMD EPYC).", "single points in VASP (r²SCAN, r²SCAN+rVV10, PBEsol, RPBE), 2 runs (60 to 61 atoms): 269 to 291 s each on 32 vCPUs (AMD EPYC).", "single points of a free atom or molecule in VASP, in several spin states (r²SCAN, r²SCAN+rVV10, PBEsol, RPBE) (1 atoms): 41 s on 16 vCPUs (AMD EPYC).", "r²SCAN single point in VASP, with Bader's charges by critic2 (61 atoms): 279 s on 32 vCPUs (AMD EPYC)."]}